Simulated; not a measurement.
{"formula": "Cu3SbSe3", "space_group": "Pnma", "property": "doping limits", "method": {"name": "r²SCAN supercells of the charged native defects, at one k-point, corrected for their size, and set against HSE06's band edges", "program": "VASP 6.6.1, with our DFT code for the band edges and the permittivity, and pydefect 0.10.1 for the correction", "known_error": "Where two crystals' limits differed by 0.75 eV or more, the one with the lower value had reached the higher measured carrier density in 26 of 26 p-type pairs, mostly against three oxides, and 36 of 47 n-type ones, and in wide gaps the limits can be too hopeful by 0.7 eV or more."}, "notes": ["The limits are from vacancies of Cu, Sb and Se; interstitial Cu, Sb and Se; the antisites Se on Cu, Se on Sb, Cu on Se, Sb on Cu, Cu on Sb and Sb on Se. Net charges are in brackets, with any spin. With its electrons paired, each is taken at its usual charges, or, if it has none, at growing charges of both signs, up to one that is too great for it, and beyond 4 only as far as its ions' full charges lead. Unpaired electrons are tried where one of those states has a level for them. A listed state needn't be the defect's stable one anywhere in the gap, and at a high charge may include carriers that the host traps beside it. The supercell has 56 atoms, and its images lie 10.5 Å apart. There, at one mean-value k-point, away from Γ, VASP relaxed 60 defect structures with PBEsol, and then, with r²SCAN, each defect's best at each charge that it held. A relaxation stops, often at its first step in the second functional, once it is predicted to gain under 4 meV more in the first or 8 meV in the second, and that gain is counted. One that runs out of steps may have up to 50 meV left. The size correction (after Kumagai and Oba) uses a static permittivity of 12.2 to 18.9 by axis.", "A limit is the Fermi level at which the first of these native defects costs nothing, and says nothing of whether a dopant dissolves or is shallow.", "The remaining notes are on the crystal's structure and ground state.", "r²SCAN puts Cu's and Ag's filled d levels too high, so such a compound's gap is typically 0.6 to 1.1 eV too narrow, and can close."], "caution": "Some of these results are doubtful; see the notes after them.", "structure": {"cell": {"a": 8.017, "b": 10.604, "c": 6.829}, "sites": [["Cu", "4c", 0.209, 0.25, 0.0532], ["Cu", "8d", 0.1034, 0.0508, 0.2269], ["Sb", "4c", 0.2472, 0.25, 0.6165], ["Se", "4c", 0.0089, 0.25, 0.3555], ["Se", "8d", 0.1576, 0.0598, 0.8449]], "relaxed_in": "r²SCAN", "starting_structure": "a measured one from the Crystallography Open Database"}, "values": {"host_band_gap_eV": 1.32, "p_type_limit_above_valence_band_eV": -0.08, "n_type_limit_below_conduction_band_eV": 0.94, "growth_for_these_limits": "the only one that competing phases leave"}, "ground_state": {"method": "r²SCAN", "program": "our DFT code", "energy_above_hull_meV_per_atom": 31, "magnetic_order": "none"}, "notes_on_the_results": {"notes": ["Aligned by the mean electrostatic potential, HSE06's valence-band top lies 0.57 eV below r²SCAN's, and its conduction-band bottom 0.02 eV above r²SCAN's, whose gap is 0.73 eV with the supercell's settings. These values leave out spin–orbit coupling, which narrows the ground state's gap by 0.03 eV. The chemical potentials are bounded by the crystal's competing phases, calculated in our DFT code with r²SCAN at 0 K. Any lower form of its own formula is ignored. These energies put the crystal 31 meV per atom above its competing phases of other formulas, so it is taken as level with them, which narrows the chemical potentials' range or fixes them.", "p-type limit: −0.08 eV, counted from the valence-band top into the gap, and so inside the band. Only with the Fermi level there would interstitial Cu (+) cost nothing. By HSE06's edges that is too near the edge to tell whether p-type doping is hindered. This is with chemical potentials, counted from the elements at 0 K, of 0.00 eV for Cu, −0.05 eV for Sb and −0.48 eV for Se, in equilibrium with elemental Cu, solid Cu₃Se₂ from the Materials Project and solid CuSbSe₂ from the Materials Project.", "In that growth, with the Fermi level at the valence-band top, the formation energies, in the order in which the donors would pin it, are 0.08 eV for interstitial Cu (+), 0.62 eV for Sb on Cu (2+), 1.07 eV for interstitial Sb (3+), 1.31 eV for interstitial Sb (2+, spin 1/2), 2.83 eV for Se on Cu (3+), 2.21 eV for the Se vacancy (2+), 1.17 eV for Cu on Se (+), 1.21 eV for Sb on Cu (+, spin 1/2), 1.30 eV for the Se vacancy (+, spin 1/2), 1.30 eV for Se on Sb (+), 1.49 eV for Se on Cu (+) and 3.33 eV for Se on Cu (2+, spin 1/2). Where a defect costs more at a greater charge, by these energies it never takes that charge with the Fermi level in the gap. Interstitial Cu (+) has 3 Se at 2.36 to 2.50 Å and 4 Cu at 2.51 to 2.57 Å.", "n-type limit: 0.94 eV, counted from the conduction-band bottom into the gap. With the Fermi level there, the Cu vacancy (−) costs nothing. This is in the same growth.", "In that growth, with the Fermi level at the conduction-band bottom, the formation energies, in the order in which the acceptors would pin it, are −0.94 eV for the Cu vacancy (−), −0.46 eV for Cu on Sb (−, spin 1/2), −0.88 eV for Cu on Sb (2−), −0.50 eV for the Sb vacancy (2−, spin 1/2), −0.70 eV for the Sb vacancy (3−), 0.03 eV for Cu on Se (3−), 0.34 eV for Cu on Se (4−, spin 1/2), 0.15 eV for Sb on Se (−), 0.65 eV for Cu on Se (2−, spin 1/2), 0.90 eV for the Se vacancy (2−), 1.20 eV for interstitial Se (2−), 1.37 eV for interstitial Se (−, spin 1/2) and 2.15 eV for Cu on Se (−). Where a defect costs more at a greater charge, by these energies it never takes that charge with the Fermi level in the gap. Around the Cu vacancy (−), its 4 nearest Se (at first 2.48 to 2.61 Å away) move by under 0.05 Å on average, its 2 nearest Cu (at first 2.57 Å away) move about 0.1 Å inwards, and its nearest Sb (at first 3.00 Å away) moves about 0.2 Å inwards.", "Interstitial Sb (5+), interstitial Sb (4+), Cu on Se (3+), Cu on Se (2+), Sb on Cu (4+) and Sb on Cu (3+) are left out, since each doesn't hold that charge here, and takes electrons from the valence band or from distant atoms. The Se vacancy (−) is left out, since it doesn't hold that charge here, and gives electrons to the conduction band or to distant atoms. Whether a defect holds a charge was tested only in PBEsol or r²SCAN, so a state that is left out might be held with the Fermi level between r²SCAN's band edge and HSE06's. The p-type limit lies beyond r²SCAN's own band edge, so such a state could pin the Fermi level sooner. A hole or an electron in a wide orbital that is made of a band's own states is taken to move with that band's edge from r²SCAN to HSE06. The formation energies above include that change, which is 1.14 eV for the Se vacancy (2+), 1.14 eV for Se on Cu (3+), 1.70 eV for Se on Cu (2+, spin 1/2), 1.14 eV for Cu on Se (−) and 0.02 eV for Cu on Se (4−, spin 1/2)."]}, "run_times": {"this_property": ["Our DFT code, HSE06 single point with band energies (28 atoms, 36 k-points, bands at 4 k-points): 9.9 min on 32 vCPUs (AMD EPYC).", "Our DFT code, r²SCAN single point with band energies (28 atoms, 54 k-points, bands at 4 k-points): 16 s on 16 vCPUs (AMD EPYC).", "Our DFT code, r²SCAN DFPT Γ-point phonons, permittivity and Born charges with their ground state (28 atoms, 54 k-points, further k-points of its own for the field's response): 7.7 min on 16 vCPUs (AMD EPYC).", "pydefect, finite-size charge corrections, 86 runs: 2 to 5 s each on 4 vCPUs, summing to 3.4 min.", "Its runs, timed or not, include those on the perfect crystal, and any on an element, but not those behind its hull of competing phases."]}}